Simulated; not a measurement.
{"fragment": "Rh(acac)3", "formula": "RhC15H21O6", "covered_by": "NH*, 10 in the cell, or 5.6 a nm²", "abbreviations": {"acac": "acetylacetonate, C5H7O2"}, "face": "Rh(211)", "about": "Part of a network of reactions for the thermal atomic layer deposition of Rh on itself. The slab was cut from the crystal at rev-vdW-DF2's lattice (a = 3.811 Å), and is 8.4 Å thick, with its lowest 50% of atoms held. It has (111) terraces three atoms wide, between (100) steps. In rev-vdW-DF2's tests of this slab with Cl, CO and an adatom, a finer k-mesh than the energies' moved an energy of adsorption by up to 0.02 eV (1.3%), a wider cell (where the site was the same) by 0.006 eV (0.4%), and more held layers by 0.03 eV (1.7%), where the percentages are of those energies' mean size. The clean slab has no moment in rev-vdW-DF2, but r²SCAN+rVV10 has a magnetic state that is 2 meV an atom lower, which isn't used.", "method": "Plane-wave PAW DFT in our DFT code. rev-vdW-DF2 made the structures and vibrations, from starts that learned potentials proposed, and r²SCAN+rVV10, optB88-vdW and RPBE are single points on those structures. optB88-vdW is close kin to rev-vdW-DF2, so their agreement shows little. RPBE has no dispersion, so it binds large fragments too weakly, to the slab and to each other. A star marks what is adsorbed. Energies are electronic, with no zero-point energy unless they say so. PET-MAD ran with D3 dispersion. The slab is Rh120, with its lowest 60 atoms held, in a cell of 1.78 nm² by 30 Å, with a dipole correction. Its k-mesh is 2×2 shifted for structures and 2×2 shifted for energies, which are extrapolated from a Gaussian smearing of 0.2 eV. Each energy had a search for lower electronic states. rev-vdW-DF2's also tested for a magnet, and the other methods have spin only where it found one. In a bond or a structure the slab's atoms are marked (s) and the layer's (l), and z is from the slab's highest atom under the layer alone. Atoms count as bonded within 1.22 times the sum of their covalent radii plus 0.1 Å, and hollows of different stacking aren't told apart. Wavenumbers are with the slab held still, so by the reduced mass the stretch of a bond to one of its atoms is too low, by up to about half where that atom is much the lighter. The layer is held still too, so the stretch of a heavy atom's bond to one of its light atoms can be several times too low. The layer's copies are spectators, and whatever the equation names is added to them. Every structure has that same count, which stay whole on the slab but are arranged anew, and its energy is taken against the layer alone, as its own search arranged it, which needn't be the lowest way. What is added can squeeze the spectators into the rest of a small cell, which can cost more than on a wide face at this coverage. Only a metal atom that is added, bare or in a complex, may bond to spectators, and not if one of its ligands is their like. Any other bond to one counts as another species, and so as another step. Whether such a layer would form, or last at a process's temperature, isn't tested here.", "the_layer_alone_in_rev-vdW-DF2": {"copies_by_their_bonds": {"N to 3 Rh": 6, "N to 4 Rh": 4}}, "known_errors": ["Against 9 binding energies of H, O and small molecules on Ru, Rh and Ir, derived from measurements, the mean absolute error was 0.33 eV (29% of the mean size) in rev-vdW-DF2, 0.49 (43%) in r²SCAN+rVV10, 0.33 (29%) in optB88-vdW and 0.29 (25%) in RPBE. In rev-vdW-DF2, all of them were too strong. RPBE's error is mostly that of NH₃ and two alkanes, which it binds too weakly or not at all. In rev-vdW-DF2, 7 differences between them of over 0.2 eV (0.61 on average) were 25% off, and 100% had the right sign. So rev-vdW-DF2 missed our pass mark (0.2 eV and 25%, with differences under 50% off and 85% right in sign). Trends between faces are barely tested. No measured case had a halogen, a precursor or a large ligand, or was on Mo or a compound.", "In all 26 whole reactions that were checked against tabulated enthalpies (of metal halides, carbonyls and RuO₄), all four methods put the way from the gaseous precursor to the film too far uphill, by a mean 1.6 to 1.9 eV a molecule (47% to 57% of the mean size). Their spread doesn't show this error, and how it's shared among the steps is unknown.", "That check is of clean faces. Among spectators only two values were checked, water's binding among O on Ru and CO's barrier to burning among O on Rh (with 0.44 of a layer, against the measured 0.5), and the mean absolute error was 0.18 eV (20% of the mean size) in rev-vdW-DF2, 0.33 (37%) in r²SCAN+rVV10, 0.18 (21%) in optB88-vdW and 0.27 (30%) in RPBE. These are too few for a pass.", "A lower arrangement may exist. A fragment that is no step's reactant has seldom had such a start.", "Of 161 random states and tops on covered faces, a search twice as long from another seed found one lower by over 0.1 eV for 29 (18%), by 1.12 eV at most, and only a higher one for 25. It found one for 1 of the 2 that had none.", "In 14 random cases with no spin in the narrower cells, VASP's r²SCAN+rVV10 gave the saddles' heights over their two ends within 0.008 eV of this program's on average (1.0% of their mean size), and 0.04 eV at worst."], "search": "The learned potential PET-MAD relaxed 56 starts, and then 48 changes to the lowest. The starts brought the free molecule down onto the layer or into a hole in it, or took its poses from the clean face, so a lower form may lie behind a barrier. One more had DFT's state on the clean face, held while the spectators settled. Some were set aside, as two spectators came within bonding distance (1 start). Another learned potential relaxed the lowest again. DFT relaxed 6 of the proposed structures.", "reaction": "Rh(acac)3(g) → Rh(acac)3*", "its_energy_eV": {"covered": {"rev-vdW-DF2": -1.36, "r²SCAN+rVV10": -1.66, "optB88-vdW": -1.69, "RPBE": 0.3, "range": "1.99 eV, 159% of their mean size (0.33 eV without RPBE)", "signs": "differ, but only by RPBE's"}, "clean": {"rev-vdW-DF2": -2.83, "r²SCAN+rVV10": -3.49, "optB88-vdW": -2.98, "RPBE": 0.02}}, "rise_from_the_clean_face_eV": {"rev-vdW-DF2": 1.46, "r²SCAN+rVV10": 1.83, "optB88-vdW": 1.3, "RPBE": 0.28, "range": "1.55 eV, 127% of their mean size (0.53 eV without RPBE)", "signs": "agree"}, "in_rev-vdW-DF2": {"bonded": "no bond to the slab", "bonded_on_the_clean_face": "C to 1 Rh (×3); O to 1 Rh", "bonds_to_the_slab_Å": "none, and the nearest contact is 2.45 Å", "own_bonds_Å": {"C2–C6": 1.51, "Rh1–O7": 2.0, "C6–O7": 1.28, "C6–C8": 1.4, "C8–C10": 1.41, "C10–C11": 1.5, "Rh1–O15": 2.01, "C10–O15": 1.28, "C16–C20": 1.5, "Rh1–O21": 2.02, "C20–O21": 1.29, "C20–C22": 1.4, "C22–C24": 1.41, "C24–C25": 1.51, "Rh1–O29": 2.0, "C24–O29": 1.28, "C30–C34": 1.5, "Rh1–O35": 2.02, "C34–O35": 1.29, "C34–C36": 1.4, "C36–C38": 1.41, "C38–C39": 1.51, "Rh1–O43": 2.0, "C38–O43": 1.28}, "bader_charge_e": -0.1, "bader_charges_e": {"Rh1": 1.43, "C2": 0.02, "C6": 0.74, "O7": -1.04, "C8": -0.06, "C10": 0.74, "C11": 0.0, "O15": -1.06, "C16": -0.0, "C20": 0.72, "O21": -1.07, "C22": -0.05, "C24": 0.75, "C25": 0.02, "O29": -1.04, "C30": -0.01, "C34": 0.72, "O35": -1.07, "C36": -0.05, "C38": 0.76, "C39": 0.02, "O43": -1.05}, "work_function_eV": {"the_layer_alone": 3.9, "with_it": 3.73}, "wavenumbers_cm-1": "15 19 22 33 39 40 45 52 63 68 70 72 80 82 87 128 132 146 174 177 183 190 195 198 210 220 226 257 260 261 266 274 278 340 342 345 431 432 436 456 458 462 539 543 546 629 633 647 652 654 662 682 684 690 765 770 771 922 925 926 939 942 945 989 990 1004 1005 1010 1013 1014 1015 1016 1017 1020 1025 1190 1191 1197 1252 1254 1258 1310 1327 1347 1347 1348 1350 1373 1385 1392 1405 1408 1413 1419 1419 1421 1421 1422 1426 1439 1449 1454 1508 1512 1514 1524 1531 1541 2776 2845 2889 2956 2957 2959 2962 2966 2975 3014 3014 3015 3030 3032 3034 3053 3053 3054 3106 3107 3108", "to_the_nearest_spectators_Å": ["O35–H(l) 1.99", "O21–H(l) 2.02", "C30–H(l) 2.55"], "structure_Å": "Rh1 0.00 0.00 4.64; C2 1.54 3.26 6.91; H3 2.45 3.87 6.80; H4 0.66 3.91 6.84; H5 1.53 2.79 7.90; C6 1.45 2.19 5.85; O7 0.41 1.45 5.96; C8 2.45 2.09 4.88; H9 3.27 2.81 4.95; C10 2.53 1.17 3.82; C11 3.70 1.20 2.88; H12 4.51 1.86 3.24; H13 4.09 0.19 2.71; H14 3.37 1.57 1.89; O15 1.67 0.26 3.55; C16 -0.97 -3.53 2.43; H17 -2.02 -3.27 2.25; H18 -0.44 -3.38 1.46; H19 -0.90 -4.60 2.68; C20 -0.37 -2.64 3.47; O21 -0.59 -1.38 3.30; C22 0.38 -3.20 4.52; H23 0.49 -4.28 4.50; C24 1.03 -2.53 5.57; C25 1.85 -3.32 6.56; H26 1.81 -4.40 6.36; H27 2.89 -2.98 6.52; H28 1.48 -3.12 7.58; O29 1.01 -1.27 5.81; C30 -2.65 2.71 2.65; H31 -2.63 2.30 1.63; H32 -1.98 3.58 2.67; H33 -3.68 3.02 2.89; C34 -2.15 1.66 3.60; O35 -0.90 1.38 3.47; C36 -3.04 1.07 4.51; H37 -4.07 1.42 4.46; C38 -2.77 0.08 5.47; C39 -3.88 -0.44 6.34; H40 -4.04 -1.51 6.12; H41 -4.82 0.10 6.17; H42 -3.60 -0.36 7.40; O43 -1.63 -0.45 5.71; H(l) -0.10 2.09 1.80; H(l) 0.45 -0.62 1.75; H(l) -3.55 4.25 0.83"}, "notes": ["Rh(acac)3* is bound differently on the clean face (C to 1 Rh (×3); O to 1 Rh), so the two faces' values are of unlike states."], "run_times": ["a search for a fragment's layers with the learned potential PET-MAD (200 atoms): 6,459 s on 16 vCPUs (Intel Xeon).", "anneals by molecular dynamics, and relaxations with a learned potential, and not DFT (140 atoms): 82 s on one shared H100.", "relaxations with a learned potential, and not DFT, 2 runs (140 to 183 atoms): 1 to 4 s each on one shared H100.", "rev-vdW-DF2 relaxation of a slab in our DFT code, 10 runs (140 to 183 atoms): 157 to 2,798 s each on 16 vCPUs (AMD EPYC, Intel Xeon).", "rev-vdW-DF2 single point on a slab in our DFT code, with a search for lower electronic states, 4 runs (140 to 183 atoms): 86 to 1,809 s each on 16 vCPUs (AMD EPYC, Intel Xeon).", "a search for a fragment's poses with the learned potential PET-MAD (163 atoms): 2,488 s on 16 vCPUs (AMD EPYC).", "a search for a fragment's poses among spectators with the learned potential PET-MAD (183 atoms): 1,877 s on 16 vCPUs (AMD EPYC).", "a search for spectators' places around a held fragment with the learned potential PET-MAD (183 atoms): 167 s on 16 vCPUs (AMD EPYC).", "r²SCAN+rVV10 single point on a slab in our DFT code, with a search for lower electronic states, 2 runs (140 to 183 atoms): 431 to 1,170 s each on 16 vCPUs (AMD EPYC, Intel Xeon).", "optB88-vdW single point on a slab in our DFT code, with a search for lower electronic states, 2 runs (140 to 183 atoms): 132 to 239 s each on 16 vCPUs (AMD EPYC, Intel Xeon).", "RPBE single point on a slab in our DFT code, with a search for lower electronic states, 2 runs (140 to 183 atoms): 110 to 122 s each on 16 vCPUs (Intel Xeon).", "rev-vdW-DF2 force constants of an adsorbate by finite differences in our DFT code, 8 runs (183 atoms): 2,383 to 9,704 s each on 16 vCPUs (AMD EPYC, Intel Xeon)."]}